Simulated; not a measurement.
{"formula": "Y2RuCuC", "space_group": "P4/mmm", "property": "plasma frequency and Fermi velocity", "method": {"name": "r²SCAN", "program": "The DFT code and BoltzTraP2 26.3.1", "known_error": "In our tests on 28 metals, its plasma frequencies missed the measured ones by 13% in the median and were mostly too high, most of all in the magnets Fe and FeSn, at 1.7 and 2.6 times the measured."}, "notes": ["BoltzTraP2 interpolated the bands from 504 irreducible k-points. The sums over the Fermi surface are at 300 K, without spin–orbit coupling. The plasma frequency is Drude's, unscreened. All electrons are taken to have one mean free path λ, which isn't calculated. Correlations that make electrons heavier are left out."], "structure": {"cell": {"a": 4.929, "c": 3.844}, "sites": [["Y", "2e", 0, 0.5, 0.5], ["Ru", "1a", 0, 0, 0], ["Cu", "1c", 0.5, 0.5, 0], ["C", "1b", 0, 0, 0.5]], "relaxed_in": "r²SCAN", "starting_structure": "a calculated one from the Alexandria database"}, "values": {"plasma_frequency_eV": 4.4, "rms_fermi_velocity_1e5_m_per_s": 5.68, "resistivity_times_mean_free_path_1e-16_ohm_m2": 15.1, "lowest_plasma_frequency_eV": 3.69, "highest_plasma_frequency_eV": 5.56, "resistivity_times_mean_free_path_along_best_axis_1e-16_ohm_m2": 9.86, "resistivity_times_mean_free_path_along_worst_axis_1e-16_ohm_m2": 20.6}, "ground_state": {"method": "r²SCAN", "program": "dft", "energy_above_hull_meV_per_atom": 17, "magnetic_order": "none"}, "notes_on_the_results": {"notes": ["The plasma frequency is 3.69 eV in the ab plane and 5.56 along c, with a root mean square of 4.40. On their own k-mesh, these sums have 0.43 states per eV and atom at the Fermi level.", "The resistivity times λ is 20.6 × 10⁻¹⁶ Ω m² in the ab plane and 9.86 along c, with a harmonic mean of 15.1."]}, "run_times": {"this_property": ["r²SCAN single point with band energies, 4 runs (5 atoms, 448 k-points): from 7 s (bands at 90 k-points) to 15 s (bands at 320 k-points) on 4 vCPUs (AMD EPYC), summing to 45 s.", "r²SCAN single point with band energies (5 atoms, 448 k-points, bands at 504 k-points): 6 s on 16 vCPUs (AMD EPYC).", "BoltzTraP2, band interpolation and Boltzmann transport, 3 runs (5 atoms, 5 bands): from 7 s (90 irreducible k-points) to 9 s (504 irreducible k-points) on 4 vCPUs, summing to 24 s.", "Together these used 6.2 vCPU-minutes."]}}